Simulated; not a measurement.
{"title": "Selective deposition: a molecule's loss from a full layer of HexSH [hexanethiol] on amorphous HfO₂ with 6.7 OH per nm², by heat", "notation": "A star marks what is bound to the surface. Where an atom or a bond is called the face's, it may be the layer's.", "scope": "Only a few sorts of loss were searched, and “the by-product” is whatever leaves the layer. The molecule's going back as it came isn't among them. A step that takes a proton of the face's was tried only for a molecule with one nearby. No other isomer of what leaves was searched.", "series": [{"series": "Selective deposition: a molecule's loss from a layer of HexSH [hexanethiol] on each surface, by heat", "what_changes": "the surface"}, {"series": "Selective deposition: a molecule's loss from a layer of each inhibitor on amorphous HfO₂ with 6.7 OH per nm², by heat", "what_changes": "the inhibitor"}], "method": {"slab": "The slab was cut from a glass that the learned potential PET-MAD-S 1.6 quenched from the melt, and that r²SCAN+rVV10 relaxed to zero stress. Its lower part is held, and carries three split water molecules. That potential placed the water, and annealed the slab, and r²SCAN+rVV10 then chose among several forms. It carries a layer of C₆H₁₃S from HexSH, held by S–Hf bonds, in place of some of the face's OH (HexSH + OH* → C₆H₁₃S* + H₂O), with 5 in the cell, or 4.2 per nm². Learned potentials proposed that packing, and it's full by our own criterion. For each sort of loss up to three molecules were tried, from the half that the potential finds better held (or the nearest pairs, for a disulfide), and the easiest is given. A weaker one may go sooner, and the last ones later. For this record DFT relaxed all but the 49 held atoms of the slab's 195 (Hf₂₈C₃₀H₇₄S₅O₅₈), in a periodic cell of 11.05 by 10.82 Å at 92° (1.19 nm²) that is 35 Å high.", "dft": "Plane-wave PAW DFT, with a cutoff of 540 eV (around which the plane waves fade out), the Γ point alone, Gaussian smearing of 0.01 eV and a dipole correction. Each gas is one molecule in a box, at the same cutoff. Structures were converged on r²SCAN+rVV10's own forces, to 0.03 eV/Å unless a doubt says otherwise, by our optimiser, in which a learned potential only chooses the next point. Each energy is then a single point with a search for lower electronic states, magnetic ones included. The values in HSE06-D3(BJ), optB88-vdW, rev-vdW-DF2 and ωB97M-V are such single points on r²SCAN+rVV10's structures, and not those methods' own minima or saddles.", "search_for_reactions": "The sorts of reaction were chosen by rule, from the molecule's groups and the face's sites. Each was searched with the potential PET-MAD (PET-MAD-S 1.6, learned from r²SCAN without spin), with D3(BJ) added, from many conformers at a few sites of each kind, by climbing from half-made bonds and by driving them. DFT followed the likeliest paths of the likeliest sorts, going by their tops and by how firmly their products are held. A product is its own path's, and a lower one may lie at another site. A saddle has a negative curvature in DFT, and was followed down on both sides. No barrier was searched for between the layer and a path's own start. A lower path, or another reaction altogether, may exist.", "warnings": "The optimiser's points go through the program's interface for dynamics, which can warn of a trajectory's energy whenever the search jumps to an unrelated structure. A real change of electronic state at a given structure shows against its single point, and is then listed as a doubt.", "states": "All of these are r²SCAN+rVV10's, unless a key names another method. An atom's number is its place in the cell, and a bonded neighbour is any atom within about 1.3 times the sum of the covalent radii, which at a saddle can be a mere contact. Energies count from the surface before the step, with any arriving gas far away. An imaginary wavenumber is from DFT's curvature along a direction that the optimiser's model gave, so its size is a lower limit. A slab's gap and edges are those of the whole thin slab at its k-points, surface states and underside included, so they aren't the material's own. Where a molecule has no bound empty level, its LUMO is a state of its box. The dipole is the whole cell's, and is positive where its positive end is on top. Lists of vibrations hold the other atoms still, and so can give a smaller imaginary one. Positions are those of the molecule and the atoms that hold it, with the vacuum along +z."}, "known_errors": ["This method's transition states missed our check against measurements: r²SCAN+rVV10 put 18 of 19, mostly of small molecules on silicon and metals, lower against the gas than experiments do, and was off by 0.38 eV on average (76% of their mean size, or 3.7 decades in a rate at 250 °C), and rev-vdW-DF2 by 0.30 eV (59%). A second check judged r²SCAN+rVV10's mean errors by pass marks that we fixed beforehand. Its measurements are mostly of small molecules, and its desorptions mostly of weakly bound ones, near 200 K. The 55 free-energy barriers to desorption from metals were 22% off, mostly too high, which passes, but is no better than guessing one value for all (rev-vdW-DF2 was 30% off, mostly too low, and misses). Without Au and Ag r²SCAN+rVV10's error is 32%, which would miss. The 31 on bare oxides and graphite were 18% off, which passes (rev-vdW-DF2 was 29% off, and misses). The 20 prefactors of desorption were 1.5 decades off, mostly too high, which only just passes, but is no better than guessing one value for all. The 16 free-energy barriers to a first reaction on metals were 26% off, mostly too low, which misses (rev-vdW-DF2 was 26% off, mostly too low, and misses). The 14 free-energy barriers to a layer's decomposition on metals were 51% off, mostly too high, which misses, and is no better than guessing one value for all (rev-vdW-DF2 was 50% off, and misses). The worst was four times too high, in a perfect layer that left its fragments no free site, and 3 more layers gave no value. The 10 chances that a precursor reacts at a collision were 4.2 decades off, too high in 8, which misses, and is no better than guessing one value for all (rev-vdW-DF2 was 4.0 decades off, too high in 8, and misses). About half of those references are our estimates from the dose that saturates a face, whereas the calculation is for its best site. The 12 chances that H₂ or CH₄ reacts at a collision with a metal were 1.6 decades off, too high in 12, which passes (rev-vdW-DF2 was 1.0 decades off, too high in 10, and passes). The 43 full layers' densities were 27% off, which misses. On metals the outcome was right for 42 of 43 molecules that react on heating, and 18 of 27 that leave whole, which misses. Another 5 of its slowest cases hadn't ended. No rate was checked for a precursor of Mo, Ru or Hf, on a native oxide, or for any precursor on a layer.", "Outside the rates, energies are electronic ones, extrapolated to no smearing, with no zero-point, thermal or entropy terms and no spin–orbit coupling. They hold for this slab and coverage, and the slab's size wasn't varied for this case.", "The layer is one small, perfect patch, and its neighbours' rearranging adds noise to every energy. A molecule beside a gap, a step or an earlier loss may go much sooner. One that has made further bonds to the face or to its neighbours, which this layer leaves out, may go much later.", "These are calculated steps on ideal slabs, and no forecast of whether or where a film grows, even where the methods agree. A rule that we built on such steps called 22 of 50 published cases of selective deposition rightly (44%), where always saying “no selectivity” gets 25."], "doubts": ["This is one patch of 1.2 nm² of one glass, whose sites differ from each other and from other patches'.", "Some of these results are doubtful; see the notes after them."], "reactions": [{"sort": "leaving with a proton of the face's", "equation": "C₆H₁₃S* + H* → HexSH", "reacting_bonds": {"where_the_path's_search_began": "with the proton of an OH bonded to three Hf, for the first molecule that was tried", "bonds_to_form": ["H93–S182"], "bonds_to_break": ["O92–H93"], "bonds_free_to_break_or_stay": ["S182–Hf55"]}, "outcome": "One saddle was found on the path.", "values": [{"quantity": "energy of the highest saddle, from the surface before it", "eV": {"r²SCAN+rVV10": 0.42, "HSE06-D3(BJ)": 0.5, "optB88-vdW": 0.37, "rev-vdW-DF2": 0.36, "ωB97M-V": 0.57}, "agreement": "The slab's 5 methods with dispersion agree on the sign, and span 0.21 eV, or 50% of r²SCAN+rVV10's value."}, {"quantity": "reaction energy with all the products on the surface, from the surface before it", "eV": {"r²SCAN+rVV10": 0.2, "HSE06-D3(BJ)": 0.28, "optB88-vdW": 0.12, "rev-vdW-DF2": 0.14, "ωB97M-V": 0.21}, "agreement": "The slab's 5 methods with dispersion agree on the sign, and span 0.16 eV, or 80% of r²SCAN+rVV10's value."}, {"quantity": "reaction energy with the by-product in the gas, from the surface before it", "eV": {"r²SCAN+rVV10": 1.34, "HSE06-D3(BJ)": 1.42, "optB88-vdW": 1.45, "rev-vdW-DF2": 1.17, "ωB97M-V": 1.46}, "agreement": "The slab's 5 methods with dispersion agree on the sign, and span 0.29 eV, or 22% of r²SCAN+rVV10's value."}, {"quantity": "desorption energy of the by-product, which includes the surface's relaxation afterwards, with no barrier searched for", "eV": {"r²SCAN+rVV10": 1.14, "HSE06-D3(BJ)": 1.14, "optB88-vdW": 1.33, "rev-vdW-DF2": 1.03, "ωB97M-V": 1.26}, "agreement": "The slab's 5 methods with dispersion agree on the sign, and span 0.30 eV, or 26% of r²SCAN+rVV10's value."}], "states": [{"state": "the path's start", "is": "a minimum", "energy_eV": 0.0, "lengths_Å": {"H93–S182": 2.31, "O92–H93": 0.98, "S182–Hf55": 2.58}}, {"state": "the saddle", "is": "a saddle", "energy_eV": 0.42, "lengths_Å": {"H93–S182": 1.48, "O92–H93": 1.45, "S182–Hf55": 2.79}, "angles_deg": {"O92–H93–S182": 149, "Hf55–S182–H93": 61}, "imaginary_wavenumber_per_cm": 412, "bonded_neighbours_Å": {"Hf55": "O80 1.99, O72 2.06, O70 2.14, O92 2.26, S142 2.61, S182 2.79, S122 2.85", "O92": "Hf78 2.14, Hf74 2.25, Hf55 2.26", "H93": "S182 1.48", "S182": "H93 1.48, C181 1.83, Hf55 2.79"}, "bader_charges_e": {"Hf55": 2.57, "O92": -1.32, "H93": 0.31, "S182": -0.4}, "gap_eV": {"r²SCAN+rVV10": 3.79, "HSE06-D3(BJ)": 4.71}, "dipole_e_Å": 0.42}, {"state": "the path's end", "is": "a minimum", "energy_eV": 0.2, "lengths_Å": {"H93–S182": 1.35, "O92–H93": 2.88, "S182–Hf55": 2.81}, "bonded_neighbours_Å": {"Hf55": "O80 2.00, O72 2.07, O92 2.09, O70 2.17, S142 2.62, S182 2.81, S122 2.99", "O92": "Hf55 2.09, Hf78 2.14, Hf74 2.23", "H93": "S182 1.35", "S182": "H93 1.35, C181 1.83, Hf55 2.81"}, "bader_charges_e": {"Hf55": 2.58, "O92": -1.33, "H93": -0.02, "S182": -0.05}, "gap_eV": {"r²SCAN+rVV10": 3.91, "HSE06-D3(BJ)": 4.83}, "dipole_e_Å": 0.63}, {"state": "the surface after the step", "is": "a minimum", "bonded_neighbours_Å": {"Hf55": "O80 1.97, O72 2.07, O92 2.09, O70 2.16, S142 2.57, S122 2.78", "O92": "Hf55 2.09, Hf78 2.15, Hf74 2.25"}, "bader_charges_e": {"Hf55": 2.57, "O92": -1.33}, "gap_eV": {"r²SCAN+rVV10": 3.78, "HSE06-D3(BJ)": 4.68}, "band_edges_from_the_vacuum_eV": {"r²SCAN+rVV10": {"highest_filled": -5.61, "lowest_empty": -1.84}, "HSE06-D3(BJ)": {"highest_filled": -6.13, "lowest_empty": -1.45}}, "dipole_e_Å": 0.44}, {"state": "the leaving gas", "is": "a molecule of C₆H₁₄S", "lengths_Å": {"H93–S182": 1.34}, "bonded_neighbours_Å": {"H93": "S182 1.34", "S182": "H93 1.34, C181 1.82"}, "bader_charges_e": {"H93": -0.06, "S182": 0.0}, "homo_lumo_gap_eV": {"r²SCAN+rVV10": 5.43, "HSE06-D3(BJ)": 5.82}}], "vibrations_at_its_top": {"method": "r²SCAN+rVV10, harmonic, with imaginary wavenumbers written as negative", "moving_atoms": "C6H14OS", "zero_point_energy_less_the_reactants_eV": -0.13, "wavenumbers_per_cm": [3127, 3084, 3082, 3047, 3036, 3026, 3015, 3011, 3004, 2996, 2990, 2982, 2979, 1499, 1490, 1488, 1475, 1469, 1461, 1444, 1408, 1397, 1384, 1377, 1334, 1331, 1325, 1305, 1272, 1270, 1222, 1202, 1159, 1122, 1091, 1077, 1066, 1027, 999, 963, 898, 854, 822, 757, 734, 661, 623, 498, 400, 393, 363, 346, 301, 259, 253, 190, 158, 155, 130, 107, 91, 80, 67, 43, 39, -362]}, "positions_Å": {"the saddle": "Hf55 4.45 5.06 16.85; O70 5.37 6.64 15.74; O72 5.71 3.42 16.81; Hf74 4.66 1.74 15.96; Hf78 1.96 3.36 15.12; O80 3.27 5.29 15.25; O92 3.19 3.18 16.86; H93 3.21 3.50 18.27; S122 6.94 6.04 17.80; S142 2.98 7.00 17.80; C176 1.91 -0.28 24.49; C177 2.10 0.22 23.06; C178 3.39 1.01 22.87; C179 3.54 1.51 21.44; C180 4.86 2.21 21.17; C181 4.99 2.71 19.73; S182 3.89 4.14 19.42; H183 0.97 -0.84 24.59; H184 1.87 0.56 25.19; H185 2.73 -0.93 24.79; H186 1.25 0.85 22.77; H187 2.10 -0.63 22.37; H188 3.41 1.87 23.56; H189 4.25 0.38 23.13; H190 2.71 2.19 21.20; H191 3.45 0.66 20.75; H192 5.69 1.52 21.36; H193 5.00 3.05 21.86; H194 6.01 3.01 19.49; H195 4.72 1.91 19.03", "the surface after the step": "Hf55 4.42 5.02 16.66; O70 5.35 6.66 15.62; O72 5.76 3.45 16.76; Hf74 4.67 1.76 15.98; Hf78 1.97 3.35 15.12; O80 3.26 5.31 15.09; O92 3.26 3.28 16.84; S122 6.68 6.15 17.80; S142 2.89 6.68 17.88"}}, {"sort": "loss of an alkene", "equation": "C₆H₁₃S* → C₆H₁₂ + S* + H*", "reacting_bonds": {"where_the_path's_search_began": "with a hydrogen going to an O atom bonded to three Hf, for the second molecule that was tried", "bonds_to_form": ["H112–O75"], "bonds_to_break": ["S102–C101", "C100–H112"]}, "outcome": "One saddle was found on the path.", "values": [{"quantity": "energy of the highest saddle, from the surface before it", "eV": {"r²SCAN+rVV10": 2.19, "HSE06-D3(BJ)": 2.24, "optB88-vdW": 2.14, "rev-vdW-DF2": 2.11, "ωB97M-V": 2.54}, "agreement": "The slab's 5 methods with dispersion agree on the sign, and span 0.43 eV, or 20% of r²SCAN+rVV10's value."}, {"quantity": "reaction energy with all the products on the surface, from the surface before it", "eV": {"r²SCAN+rVV10": 1.02, "HSE06-D3(BJ)": 0.92, "optB88-vdW": 1.05, "rev-vdW-DF2": 1.04, "ωB97M-V": 1.07}, "agreement": "The slab's 5 methods with dispersion agree on the sign, and span 0.15 eV, or 15% of r²SCAN+rVV10's value."}, {"quantity": "reaction energy with the by-product in the gas, from the surface before it", "eV": {"r²SCAN+rVV10": 1.92, "HSE06-D3(BJ)": 1.95, "optB88-vdW": 2.28, "rev-vdW-DF2": 1.9, "ωB97M-V": 2.14}, "agreement": "The slab's 5 methods with dispersion agree on the sign, and span 0.38 eV, or 20% of r²SCAN+rVV10's value."}, {"quantity": "desorption energy of the by-product, which includes the surface's relaxation afterwards, with no barrier searched for", "eV": {"r²SCAN+rVV10": 0.9, "HSE06-D3(BJ)": 1.03, "optB88-vdW": 1.23, "rev-vdW-DF2": 0.86, "ωB97M-V": 1.07}, "agreement": "The slab's 5 methods with dispersion agree on the sign, and span 0.37 eV, or 41% of r²SCAN+rVV10's value."}], "states": [{"state": "the saddle", "is": "a saddle", "energy_eV": 2.19, "lengths_Å": {"H112–O75": 1.19, "S102–C101": 2.4, "C100–H112": 1.49}, "angles_deg": {"C100–H112–O75": 175}, "imaginary_wavenumber_per_cm": 1179, "bonded_neighbours_Å": {"O75": "H112 1.19, Hf60 2.18, Hf78 2.23, Hf64 2.47", "C100": "H113 1.09, C101 1.39, C99 1.52", "C101": "H115 1.08, H114 1.08, C100 1.39", "S102": "Hf74 2.55, Hf64 2.56", "H112": "O75 1.19"}, "bader_charges_e": {"O75": -1.33, "C100": -0.17, "C101": -0.02, "S102": -0.98, "H112": 0.47}, "gap_eV": {"r²SCAN+rVV10": 2.85, "HSE06-D3(BJ)": 3.6}, "dipole_e_Å": 0.06}, {"state": "the path's end", "is": "a minimum", "energy_eV": 1.02, "lengths_Å": {"H112–O75": 1.0, "S102–C101": 4.9, "C100–H112": 3.45}, "bonded_neighbours_Å": {"O75": "H112 1.00, Hf78 2.11, Hf60 2.15", "C100": "H113 1.09, C101 1.33, C99 1.50", "C101": "H114 1.09, H115 1.09, C100 1.33", "S102": "Hf74 2.54, Hf64 2.54", "H112": "O75 1.00"}, "bader_charges_e": {"O75": -1.35, "C100": -0.03, "C101": -0.08, "S102": -1.15, "H112": 0.58}, "gap_eV": {"r²SCAN+rVV10": 3.16, "HSE06-D3(BJ)": 4.04}, "dipole_e_Å": -0.06, "other_bonds_since_the_reactants": "Hf64–O75 parted"}, {"state": "the surface after the step", "is": "a minimum", "lengths_Å": {"H112–O75": 1.0}, "bonded_neighbours_Å": {"O75": "H112 1.00, Hf78 2.11, Hf60 2.15", "S102": "Hf74 2.54, Hf64 2.54", "H112": "O75 1.00"}, "bader_charges_e": {"O75": -1.35, "S102": -1.16, "H112": 0.59}, "gap_eV": {"r²SCAN+rVV10": 3.16, "HSE06-D3(BJ)": 4.04}, "band_edges_from_the_vacuum_eV": {"r²SCAN+rVV10": {"highest_filled": -5.36, "lowest_empty": -2.2}, "HSE06-D3(BJ)": {"highest_filled": -5.86, "lowest_empty": -1.82}}, "dipole_e_Å": -0.05, "other_bonds_since_the_reactants": "Hf64–O75 parted"}]}], "rates": {"about": "Rates are by transition-state theory, from each named method's energies on r²SCAN+rVV10's structures, with a value for each temperature. The spread is the range of the methods' logarithms. rev-vdW-DF2 and optB88-vdW are close kin, so their agreement shows little. Gases are ideal, with their translation, rigid rotation, symmetry number and spin. Calculated vibrations are r²SCAN+rVV10's harmonic ones, of the whole molecule and of the surface's light atoms that it engages. A small imaginary one counts as real, and any under 50 cm⁻¹ is raised to that. Estimated vibrations come from a rule of ours, which turns a gas's rigid motions into soft vibrations and is fitted to calculated ones, so their prefactors are only typical ones. On 919 calculated states, most of them outside that fit, it misses the free energy's thermal part by 12% on average (about 13-fold in a rate at 280 °C), and by far more with bulky ligands, so it's shifted to match a like calculated state where there is one. Every site is taken to cover 0.2 nm², to match the calculated one, to ignore its neighbours and to trap each molecule that strikes it while it's empty. Desorption follows from that by detailed balance. “At once” marks a constant over kT/h, about 10¹³ s⁻¹, where this theory fails and no spread is given. A reaction's rate is how fast an unreacted site is converted for good, if that were its only reaction. A layer's group that leaves as a molecule counts as lost only once it's in the gas. Tunnelling, other conformers and a weakly bound molecule's free gliding are left out, so the spread isn't the whole error. These are single steps on an ideal face, and not rates of growth.", "celsius": [150, 250, 350, 450], "reactions": [{"equation": "C₆H₁₃S* + H* → HexSH", "vibrations": "calculated", "over_its_transition_state": {"log10_prefactor_per_second_at_250_C": 12.9, "arrhenius_activation_energy_eV_at_250_C": {"r²SCAN+rVV10": 0.31, "rev-vdW-DF2": 0.24, "optB88-vdW": 0.26, "HSE06-D3(BJ)": 0.39, "ωB97M-V": 0.46}, "log10_rate_constant_per_second": {"r²SCAN+rVV10": [9.2, 9.9, 10.4, 10.8], "rev-vdW-DF2": [10.0, 10.6, 10.9, 11.2], "optB88-vdW": [9.8, 10.4, 10.8, 11.1], "HSE06-D3(BJ)": [8.3, 9.2, 9.8, 10.2], "ωB97M-V": [7.5, 8.5, 9.2, 9.7], "spread": [2.5, 2.1, 1.7, 1.5]}}, "log10_reverse_rate_constant_per_second": {"r²SCAN+rVV10": [10.9, 11.2, 11.5, 11.6], "rev-vdW-DF2": [11.0, 11.3, 11.5, 11.7], "optB88-vdW": [10.4, 10.9, 11.2, 11.4], "HSE06-D3(BJ)": [10.8, 11.2, 11.4, 11.6], "ωB97M-V": [9.2, 9.8, 10.3, 10.6], "spread": [1.8, 1.5, 1.2, 1.1]}, "desorption_of_its_by_product": {"log10_prefactor_per_second_at_250_C": 18.7, "arrhenius_activation_energy_eV_at_250_C": {"r²SCAN+rVV10": 1.03, "rev-vdW-DF2": 0.92, "optB88-vdW": 1.21, "HSE06-D3(BJ)": 1.03, "ωB97M-V": 1.14}, "log10_rate_constant_per_second": {"r²SCAN+rVV10": [6.5, 8.8, 10.4, 11.5], "rev-vdW-DF2": [7.8, 9.9, 11.3, 12.3], "optB88-vdW": [4.3, 7.1, 8.9, 10.2], "HSE06-D3(BJ)": [6.5, 8.8, 10.4, 11.5], "ωB97M-V": [5.1, 7.7, 9.5, 10.7], "spread": [3.5, 2.8, 2.4, 2.1]}}, "log10_rate_per_site_per_second_if_it_were_the_only_reaction": {"r²SCAN+rVV10": [4.8, 7.5, 9.3, 10.4], "rev-vdW-DF2": [6.8, 9.1, 10.5, 11.1], "optB88-vdW": [3.5, 6.5, 8.4, 9.8], "HSE06-D3(BJ)": [3.9, 6.8, 8.7, 9.9], "ωB97M-V": [3.4, 6.4, 8.3, 9.5], "spread": [3.4, 2.7, 2.2, 1.6]}}, {"equation": "C₆H₁₃S* → C₆H₁₂ + S* + H*", "vibrations": "estimated", "over_its_transition_state": {"log10_prefactor_per_second_at_250_C": 12.9, "log10_rate_constant_per_second": {"r²SCAN+rVV10": [-11.2, -6.6, -3.5, -1.2], "rev-vdW-DF2": [-10.3, -5.8, -2.8, -0.6], "optB88-vdW": [-10.6, -6.1, -3.0, -0.8], "HSE06-D3(BJ)": [-11.8, -7.1, -3.9, -1.5], "ωB97M-V": [-15.4, -9.9, -6.3, -3.6], "spread": [5.1, 4.1, 3.5, 3.0]}}, "log10_rate_per_site_per_second_if_it_were_the_only_reaction": {"r²SCAN+rVV10": [-11.2, -6.6, -3.5, -1.2], "rev-vdW-DF2": [-10.3, -5.8, -2.8, -0.6], "optB88-vdW": [-10.6, -6.1, -3.0, -0.8], "HSE06-D3(BJ)": [-11.8, -7.1, -3.9, -1.5], "ωB97M-V": [-15.4, -9.9, -6.3, -3.6], "spread": [5.1, 4.1, 3.5, 3.0]}}]}, "notes_on_the_results": {"doubts": ["The layer is crowded, in that its weakest molecule gains 0.8 eV less than a lone one in r²SCAN+rVV10. Any one molecule's loss can relieve that, so a fast loss may only thin the layer."]}, "run_times": ["r²SCAN+rVV10 relaxation, with the learned potential PET-MAD choosing the steps, 3 runs (174 to 195 atoms): 82 to 335 s each on 16 vCPUs (AMD EPYC, Intel Xeon).", "r²SCAN+rVV10 single point, with a search for lower electronic states, 10 runs (174 to 195 atoms): 182 to 511 s each on 16 vCPUs (AMD EPYC, Intel Xeon).", "search for the step's paths with the learned potential PET-MAD and D3(BJ), 2 runs (195 atoms): 3,630 to 5,127 s each on 32 vCPUs (AMD EPYC).", "r²SCAN+rVV10 search for saddles and their ends in the DFT code, with the learned potential PET-MAD choosing the steps, 2 runs (195 atoms): 1,344 to 3,257 s each on 16 vCPUs (AMD EPYC).", "r²SCAN+rVV10 relaxation of a molecule in the DFT code, with the learned potential PET-MAD choosing the steps, 2 runs (18 to 21 atoms): 50 to 56 s each on 8 vCPUs (Intel Xeon).", "r²SCAN+rVV10 single point of a molecule in the DFT code, with a search for lower electronic states, 2 runs (18 to 21 atoms): 64 to 88 s each on 8 vCPUs (Intel Xeon).", "rev-vdW-DF2 single point of a molecule in the DFT code, with a search for lower electronic states, 2 runs (18 to 21 atoms): 25 to 54 s each on 8 vCPUs (AMD EPYC, Intel Xeon).", "optB88-vdW single point of a molecule in the DFT code, with a search for lower electronic states, 2 runs (18 to 21 atoms): 23 to 57 s each on 8 vCPUs (AMD EPYC, Intel Xeon).", "HSE06-D3(BJ) single point of a molecule in the DFT code, with a search for lower electronic states (21 atoms): 20 s on one H200.", "ωB97M-V single point of a molecule in the DFT code, with a search for lower electronic states (21 atoms): 13 s on one H200.", "rev-vdW-DF2 single point, with a search for lower electronic states (195 atoms): 125 s on 16 vCPUs (AMD EPYC).", "optB88-vdW single point, with a search for lower electronic states (195 atoms): 98 s on 16 vCPUs (Intel Xeon).", "HSE06-D3(BJ) single point, with a search for lower electronic states (195 atoms): 25 s on one H200.", "ωB97M-V single point, with a search for lower electronic states (195 atoms): 53 s on one H200.", "rev-vdW-DF2 single points on 3 structures in the DFT code, with a search for lower electronic states, 2 runs (195 atoms): 287 to 365 s each on 16 vCPUs (AMD EPYC).", "optB88-vdW single points on 3 structures in the DFT code, with a search for lower electronic states, 2 runs (195 atoms): 300 to 315 s each on 16 vCPUs (AMD EPYC).", "HSE06-D3(BJ) single points on 3 structures in the DFT code, with a search for lower electronic states, 2 runs (195 atoms): 65 to 69 s each on one H200.", "ωB97M-V single points on 3 structures in the DFT code, with a search for lower electronic states, 2 runs (195 atoms): 142 to 168 s each on one H200.", "HSE06-D3(BJ) single point of a molecule in the DFT code, with a search for lower electronic states (18 atoms): 56 s on 8 vCPUs (Intel Xeon).", "ωB97M-V single point of a molecule in the DFT code, with a search for lower electronic states (18 atoms): 200 s on 8 vCPUs (Intel Xeon).", "r²SCAN+rVV10 force constants by finite differences in the DFT code, 7 runs (174 to 195 atoms): 120 to 3,179 s each on 16 vCPUs (AMD EPYC, Intel Xeon).", "r²SCAN+rVV10 force constants by finite differences in the DFT code (21 atoms): 907 s on 8 vCPUs (AMD EPYC)."]}